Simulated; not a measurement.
{"title": "A matched pair for the selective deposition of Mo: MoCl₅, with BuSH as the inhibitor, on CoSi₂(111) and on SiO₂", "precursor": "MoCl₅ [molybdenum pentachloride]", "inhibitor": "BuSH [butanethiol]", "series": ["Selective deposition: MoCl₅ [molybdenum pentachloride], after BuSH [butanethiol], on two surfaces. The first is each member in turn, and the second is amorphous SiO₂ with 4.1 OH per nm²"], "method": "Plane-wave PAW DFT, on periodic slabs. Learned potentials quenched any glass and proposed the poses and paths, and r²SCAN+rVV10 refined the lowest, so it gives the structures, bond lengths and charges. The other functionals' energies are single points on those structures, with hybrids only where the slab has a gap. A lower pose or path may exist, and only a few sorts of first reaction were searched. On a layer those were up to three sorts at what is left of the surface, and one attack on the inhibitor.", "known_errors": "Such calculations failed our test of whether they predict a measured selectivity. A kinetic rule, which we fixed beforehand, turned their energies into a call of growth on one surface, on the other, or with no selectivity. It was right for 22 of 50 published cases (44%), where always saying “no selectivity” is right for 25. Of the 25 selective cases it got 6 and had 3 backwards, and it called 9 of the other 25 selective. Where all the functionals agreed it was right for 19 of 38. On 24 further cases it got 11, as does that same guess. This tests the slabs, the energies and that rule together, and says nothing of any one energy's accuracy. The simpler comparisons of rates that are given here weren't tested themselves, and neither they nor the methods' agreement should be read as a forecast of whether or where a film grows. Each surface is one small, ideal patch, which is taken to stay as it is. A rate is that of the most reactive site that was found, however scarce, so a face with few such sites can seem as reactive as one with many. Steps, grain boundaries, dirt, later reactions, the precursor's decomposition in the gas and the growth of nuclei are left out, so a ratio of first steps' rates isn't a film's selectivity. This method's transition states missed our check against measurements: r²SCAN+rVV10 put 18 of 19, mostly of small molecules on silicon and metals, lower against the gas than experiments do, and was off by 0.38 eV on average (76% of their mean size, or 3.7 decades in a rate at 250 °C), and rev-vdW-DF2 by 0.30 eV (59%). A second check judged r²SCAN+rVV10's mean errors by pass marks that we fixed beforehand. Its measurements are mostly of small molecules, and its desorptions mostly of weakly bound ones, near 200 K. The 55 free-energy barriers to desorption from metals were 22% off, mostly too high, which passes, but is no better than guessing one value for all (rev-vdW-DF2 was 30% off, mostly too low, and misses). Without Au and Ag r²SCAN+rVV10's error is 32%, which would miss. The 31 on bare oxides and graphite were 18% off, which passes (rev-vdW-DF2 was 29% off, and misses). The 20 prefactors of desorption were 1.5 decades off, mostly too high, which only just passes, but is no better than guessing one value for all. The 16 free-energy barriers to a first reaction on metals were 26% off, mostly too low, which misses (rev-vdW-DF2 was 26% off, mostly too low, and misses). The 14 free-energy barriers to a layer's decomposition on metals were 51% off, mostly too high, which misses, and is no better than guessing one value for all (rev-vdW-DF2 was 50% off, and misses). The worst was four times too high, in a perfect layer that left its fragments no free site, and 3 more layers gave no value. The 10 chances that a precursor reacts at a collision were 4.2 decades off, too high in 8, which misses, and is no better than guessing one value for all (rev-vdW-DF2 was 4.0 decades off, too high in 8, and misses). About half of those references are our estimates from the dose that saturates a face, whereas the calculation is for its best site. The 12 chances that H₂ or CH₄ reacts at a collision with a metal were 1.6 decades off, too high in 12, which passes (rev-vdW-DF2 was 1.0 decades off, too high in 10, and passes). The 43 full layers' densities were 27% off, which misses. On metals the outcome was right for 42 of 43 molecules that react on heating, and 18 of 27 that leave whole, which misses. Another 5 of its slowest cases hadn't ended. No rate was checked for a precursor of Mo, Ru or Hf, on a native oxide, or for any precursor on a layer. The SiO₂ slab isn't in its lowest form. The values here count from the slab as it was prepared, unless they say otherwise.", "definitions": "Energies are electronic ones, in eV, with no zero-point term. A binding energy, a top and a reaction energy count from the surface and the molecule apart, and are negative where they lie lower. A reaction's top is its highest saddle, or what stands in for one, and its products may lie higher still. Its barrier is that top above the whole molecule's bound state, as it's given. No barrier was searched between that state and the gas or a path's start, so the desorption barrier is taken as the binding's size. A reaction's values are those of the site where its path was followed, and its product may lie lower at another. A table of the fastest reaction's rates takes each method's own fastest at each temperature. But on a layer each reaction's way in from the gas was followed too, and gives the top where it's the harder step. A layer's loss counts from the intact layer, with any co-reactant apart. It's that of one of the better-held molecules, so a weaker one may go sooner, and the last ones later. A method that has no value for it is given r²SCAN+rVV10's in the fates. Those and the uptakes are a freshly dosed layer's, before any co-reactant. A star marks what is bound to the surface, and ·H a molecule or ligand that has taken up a hydrogen.", "rates": {"about": "Rates are by transition-state theory, from each named method's energies on r²SCAN+rVV10's structures, with a value for each temperature. The spread is the range of the methods' logarithms. rev-vdW-DF2 and optB88-vdW are close kin, so their agreement shows little. Gases are ideal, with their translation, rigid rotation, symmetry number and spin. Calculated vibrations are r²SCAN+rVV10's harmonic ones, of the whole molecule and of the surface's light atoms that it engages. A small imaginary one counts as real, and any under 50 cm⁻¹ is raised to that. Vibrations from the clean face are r²SCAN+rVV10's harmonic ones for the same sort of state without the inhibitor, so they leave out any entropy that crowding takes. Estimated vibrations come from a rule of ours, which turns a gas's rigid motions into soft vibrations and is fitted to calculated ones, so their prefactors are only typical ones. On 919 calculated states, most of them outside that fit, it misses the free energy's thermal part by 12% on average (about 13-fold in a rate at 280 °C), and by far more with bulky ligands, so it's shifted to match a like calculated state where there is one. Every site is taken to cover 0.2 nm², to match the calculated one, to ignore its neighbours and to trap each molecule that strikes it while it's empty. Desorption follows from that by detailed balance. “At once” marks a constant over kT/h, about 10¹³ s⁻¹, where this theory fails and no spread is given. A reaction's rate is how fast an unreacted site is converted for good, if that were its only reaction. A product can fall back until its by-product leaves, or until a further step uses it up, which is assumed to take a second. Only the time that a site spends unreacted is counted, so a rate can exceed that step's. A layer's group that leaves as a molecule counts as lost only once it's in the gas. An H atom that splits off an arriving molecule on a metal is assumed not to return. The rate includes the wait for a molecule, so it can't exceed the collisions, and methods that all reach that limit may still differ on the barrier. Tunnelling, other conformers and a weakly bound molecule's free gliding are left out, so the spread isn't the whole error. These are single steps on an ideal face, and not rates of growth.", "celsius": [250, 400, 550], "pressures_Pa": {"precursor": 10, "inhibitor": 100}}, "surfaces": {"CoSi₂(111)": {"is": "bare CoSi₂(111), ending in a Si–Co–Si trilayer", "work_function_eV": {"r²SCAN+rVV10": 5.33}}, "SiO₂": {"is": "amorphous SiO₂ with 4.1 OH per nm²", "note": "This is one patch of 1.5 nm² of one glass, whose sites differ from each other and from other patches'. It has strained small rings, and hollows about 5 Å deep.", "slab's_band_edges_from_the_vacuum_eV": {"r²SCAN+rVV10": {"highest_filled": -8.15, "lowest_empty": -1.93}, "HSE06-D3(BJ)": {"highest_filled": -9.09, "lowest_empty": -1.75}}}}, "precursor_on_the_clean_surfaces": {"CoSi₂(111)": {"cell": "1.10 nm², 81 atoms before the gas, 3×3 k-points and 510 eV", "doubts": ["Some of these results are doubtful; see the notes after them."], "whole_molecule": {"held_by": "4 bonds between its Cl and the face's Si, 1 bond between its Mo and the face's Si and 2 bonds between its Cl and the face's Co", "shortest_distances_Å": {"its Cl to the face's Si": 2.23, "its Mo to the face's Si": 2.62, "its Cl to the face's Co": 2.43}, "its_most_stretched_bond": "Mo–Cl, by 14%", "bader_charge_of_the_bound_molecule_e": -1.56, "binding_energy_eV": {"r²SCAN+rVV10": -3.38, "rev-vdW-DF2": -2.43, "optB88-vdW": -2.33, "spread": "1.05 eV (31%)"}, "vibrations": "calculated", "desorption": {"log10_prefactor_per_second_at_400_C": 18.1, "log10_rate_constant_per_second": {"r²SCAN+rVV10": [-13.0, -6.1, -1.7], "rev-vdW-DF2": [-3.9, 1.0, 4.1], "optB88-vdW": [-3.0, 1.8, 4.7], "spread": [10.0, 7.9, 6.4]}}}, "fastest_reaction_by_r²SCAN+rVV10_at_400_C": {"equation": "MoCl₅ → MoCl₄* + Cl*", "doubts": ["Some of these results are doubtful; see the notes after them."], "sort": "scission of its Mo–Cl bond", "lengths_at_its_top_Å": {"Mo–Cl, parting": 3.31}, "bader_charge_of_the_gas's_atoms_at_its_end_e": -1.99, "barrier_eV": {"r²SCAN+rVV10": 0.12, "rev-vdW-DF2": 0.06, "optB88-vdW": 0.05, "spread": "0.07 eV (58%)"}, "top_eV": {"r²SCAN+rVV10": -3.26, "rev-vdW-DF2": -2.37, "optB88-vdW": -2.28, "spread": "0.98 eV (30%)"}, "reaction_energy_eV": {"r²SCAN+rVV10": -3.56, "rev-vdW-DF2": -2.64, "optB88-vdW": -2.56, "spread": "1.00 eV (28%)"}, "vibrations": "calculated", "log10_prefactor_per_second_at_400_C": 12.5, "notes_on_the_results": {"doubts": ["By r²SCAN+rVV10 at 400 °C its product mostly falls back, so its rate rests on the assumed further step, and would be higher if that is quicker, as when its parts move apart on the metal or one of them desorbs."]}}, "log10_rate_of_the_fastest_reaction_per_site_per_second": {"r²SCAN+rVV10": [1.6, 1.3, 1.0], "rev-vdW-DF2": [1.9, 1.5, 0.8], "optB88-vdW": [2.1, 1.6, 0.6], "spread": [0.5, 0.3, 0.4]}, "notes_on_the_results": {"doubts": ["The search for poses also met a reacted state (MoCl₅ → MoCl₃* + Cl* + Cl*) at about -4.9 eV in r²SCAN+rVV10, below the bound molecule and every product on the surface that is given. No path to it is given, so the molecule may be held more firmly than these values and rates suggest."]}}, "SiO₂": {"cell": "1.45 nm², 101 atoms before the gas, 1×1 k-points and 540 eV", "whole_molecule": {"held_by": "1 bond between its Mo and the face's O and 1 hydrogen bond between its Cl and the face's H", "shortest_distances_Å": {"its Mo to the face's O": 2.28, "its Cl to the face's H": 2.11}, "bader_charge_of_the_bound_molecule_e": -0.04, "binding_energy_eV": {"r²SCAN+rVV10": -1.08, "rev-vdW-DF2": -0.9, "optB88-vdW": -1.18, "HSE06-D3(BJ)": -1.15, "spread": "0.28 eV (26%)"}, "vibrations": "calculated", "desorption": {"log10_prefactor_per_second_at_400_C": 17.6, "log10_rate_constant_per_second": {"r²SCAN+rVV10": [8.3, 10.4, 11.7], "rev-vdW-DF2": [10.0, 11.7, 12.8], "optB88-vdW": [7.4, 9.7, 11.1], "HSE06-D3(BJ)": [7.6, 9.9, 11.3], "spread": [2.6, 2.0, 1.7]}}}, "fastest_reaction_by_r²SCAN+rVV10_at_400_C": {"equation": "O–H* + MoCl₅ → O–MoCl₄* + HCl", "doubts": ["Some of these results are doubtful; see the notes after them."], "sort": "exchange of its Cl with the face's O–H", "lengths_at_its_top_Å": {"O–H, parting": 1.83, "H–Cl, forming": 1.31, "Mo–O, forming": 1.96}, "barrier_eV": {"r²SCAN+rVV10": 0.66, "rev-vdW-DF2": 0.6, "optB88-vdW": 0.56, "HSE06-D3(BJ)": 0.64, "spread": "0.10 eV (15%)"}, "top_eV": {"r²SCAN+rVV10": -0.41, "rev-vdW-DF2": -0.31, "optB88-vdW": -0.62, "HSE06-D3(BJ)": -0.51, "spread": "0.31 eV (76%)"}, "reaction_energy_with_the_by_product_in_the_gas_eV": {"r²SCAN+rVV10": -0.2, "rev-vdW-DF2": -0.15, "optB88-vdW": -0.4, "HSE06-D3(BJ)": -0.35, "spread": "0.25 eV (125%)"}, "the_same_with_the_product_settled_to_a_lower_form_which_the_rates_do_not_use_eV": {"r²SCAN+rVV10": -0.67, "rev-vdW-DF2": -0.5, "optB88-vdW": -0.65, "HSE06-D3(BJ)": -0.72, "spread": "0.22 eV (33%)"}, "desorption_barrier_of_the_by_product_eV": {"r²SCAN+rVV10": 0.34, "rev-vdW-DF2": 0.31, "optB88-vdW": 0.4, "HSE06-D3(BJ)": 0.37, "spread": "0.09 eV (26%)"}, "vibrations": "calculated", "log10_prefactor_per_second_at_400_C": 13.3, "notes_on_the_results": {"doubts": ["Another proposed path, which might be lower, came to nothing in DFT."]}}, "log10_rate_of_the_fastest_reaction_per_site_per_second": {"r²SCAN+rVV10": [3.1, 2.3, 1.8], "rev-vdW-DF2": [2.2, 1.6, 1.2], "optB88-vdW": [4.1, 3.7, 3.1], "HSE06-D3(BJ)": [3.8, 3.0, 2.4], "spread": [1.9, 2.1, 1.9]}, "other_reactions": [{"equation": "MoCl₅ → MoCl₄* + Cl*", "no_result": "DFT followed it, but its top, its product or its rate was unsound, so its values are left out. As calculated it wasn't clearly faster than those that are given, though it might be."}]}}, "inhibitor_on_the_clean_surfaces": {"CoSi₂(111)": {"cell": "1.10 nm², 81 atoms before the gas, 3×3 k-points and 510 eV", "whole_molecule": {"held_by": "1 bond between its S and the face's Co", "shortest_distances_Å": {"its S to the face's Co": 2.25}, "bader_charge_of_the_bound_molecule_e": 0.08, "binding_energy_eV": {"r²SCAN+rVV10": -1.29, "rev-vdW-DF2": -1.11, "optB88-vdW": -1.11, "spread": "0.18 eV (14%)"}, "vibrations": "calculated", "desorption": {"log10_prefactor_per_second_at_400_C": 17.6, "log10_rate_constant_per_second": {"r²SCAN+rVV10": [6.4, 8.9, 10.5], "rev-vdW-DF2": [8.2, 10.3, 11.6], "optB88-vdW": [8.2, 10.3, 11.6], "spread": [1.8, 1.4, 1.1]}}}, "fastest_reaction_by_r²SCAN+rVV10_at_400_C": {"equation": "BuSH → SBu* + H*, by S–H scission", "doubts": ["Some of these results are doubtful; see the notes after them."], "sort": "scission of its S–H bond", "lengths_at_its_top_Å": {"S–H, parting": 1.59}, "bader_charge_of_the_gas's_atoms_at_its_end_e": -0.94, "barrier_eV": {"r²SCAN+rVV10": 0.44, "rev-vdW-DF2": 0.45, "optB88-vdW": 0.47, "spread": "0.03 eV (7%)"}, "top_eV": {"r²SCAN+rVV10": -0.86, "rev-vdW-DF2": -0.66, "optB88-vdW": -0.64, "spread": "0.22 eV (26%)"}, "vibrations": "calculated", "log10_prefactor_per_second_at_400_C": 13.4, "notes_on_the_results": {"doubts": ["By r²SCAN+rVV10 at 400 °C its H could return within a second, so its rate holds only if that H is carried off."]}}, "log10_rate_of_the_fastest_reaction_per_site_per_second": {"r²SCAN+rVV10": [5.4, 5.3, 5.2], "rev-vdW-DF2": [5.4, 5.2, 4.8], "optB88-vdW": [5.4, 5.1, 4.7], "spread": [0.0, 0.2, 0.5]}, "other_reactions": [{"equation": "BuSH → C₄H₈* + HS* + H*, in which further bonds part too", "notes_on_the_results": {"doubts": ["At 400 °C its product mostly falls back.", "Bonds other than its own changed too, and the energies include that."]}}]}, "SiO₂": {"cell": "1.45 nm², 101 atoms before the gas, 1×1 k-points and 540 eV", "whole_molecule": {"held_by": "2 hydrogen bonds between its S and the face's H", "shortest_distances_Å": {"its S to the face's H": 2.17}, "bader_charge_of_the_bound_molecule_e": 0.09, "binding_energy_eV": {"r²SCAN+rVV10": -0.94, "rev-vdW-DF2": -0.9, "optB88-vdW": -1.14, "HSE06-D3(BJ)": -1.03, "ωB97M-V": -0.94, "spread": "0.24 eV (26%)"}, "vibrations": "calculated", "desorption": {"log10_prefactor_per_second_at_400_C": 17.2, "log10_rate_constant_per_second": {"r²SCAN+rVV10": [9.5, 11.2, 12.3], "rev-vdW-DF2": [9.9, 11.6, 12.6], "optB88-vdW": [7.5, 9.7, 11.1], "HSE06-D3(BJ)": [8.6, 10.6, 11.8], "ωB97M-V": [9.5, 11.3, 12.3], "spread": [2.4, 1.9, 1.5]}}}, "fastest_reaction_by_r²SCAN+rVV10_at_400_C": {"equation": "OH* + BuSH → SBu* + H₂O", "sort": "condensation of its S–H with the face's O–H group", "lengths_at_its_top_Å": {"S–H, parting": 1.68, "Si–O, parting": 1.74, "H–O, forming": 1.16, "Si–S, forming": 2.47}, "barrier_eV": {"r²SCAN+rVV10": 1.61, "rev-vdW-DF2": 1.58, "optB88-vdW": 1.62, "HSE06-D3(BJ)": 1.64, "ωB97M-V": 1.73, "spread": "0.15 eV (9%)"}, "top_eV": {"r²SCAN+rVV10": 0.67, "rev-vdW-DF2": 0.68, "optB88-vdW": 0.47, "HSE06-D3(BJ)": 0.61, "ωB97M-V": 0.79, "spread": "0.32 eV (48%)"}, "desorption_barrier_of_the_by_product_eV": {"r²SCAN+rVV10": 0.2, "rev-vdW-DF2": 0.06, "optB88-vdW": 0.13, "HSE06-D3(BJ)": 0.06, "ωB97M-V": 0.17, "spread": "0.14 eV (70%)"}, "vibrations": "calculated", "log10_prefactor_per_second_at_400_C": 11.9}, "log10_rate_of_the_fastest_reaction_per_site_per_second": {"r²SCAN+rVV10": [-7.0, -5.5, -4.5], "rev-vdW-DF2": [-7.1, -5.6, -4.5], "optB88-vdW": [-5.1, -4.0, -3.3], "HSE06-D3(BJ)": [-6.4, -5.0, -4.1], "ωB97M-V": [-8.1, -6.4, -5.2], "spread": [3.0, 2.4, 1.9]}, "other_reactions": [{"equation": "BuSH → SBu* + H*, by S–H scission, opening one of the face's Si–O bonds", "notes_on_the_results": {"doubts": ["At 400 °C its product mostly falls back.", "A path with a saddle 0.12 eV lower was passed over, for its poorer product or its other stages."]}}]}}, "inhibitor_layers": {"CoSi₂(111)": {"form": "a layer of C₄H₉S and H from BuSH, held by S–Si bonds (BuSH → C₄H₉S* + H*)", "molecules_in_the_cell": 4, "molecules_per_nm2": 3.6, "height_Å": 5.9, "bonds_to_the_face": {"S–Co": {"for_each_molecule": 1.0, "mean_Å": 2.32}, "S–Si": {"for_each_molecule": 1.0, "mean_Å": 2.2}}, "share_of_the_face_hidden_from_above": 0.95, "widest_opening_from_above_Å": 1.4, "widest_opening_with_one_missing_Å": 3.3, "energy_of_adding_the_first_eV": {"r²SCAN+rVV10": -2.46, "rev-vdW-DF2": -2.06, "optB88-vdW": -2.02, "spread": "0.44 eV (18%)"}, "loss_by_heat": {"equation": "C₄H₉S* → C₄H₉* + S*", "doubts": ["Some of these results are doubtful; see the notes after them."], "top_eV": {"r²SCAN+rVV10": 1.59, "rev-vdW-DF2": 1.39, "optB88-vdW": 1.34, "spread": "0.25 eV (16%)"}, "reaction_energy_eV": {"r²SCAN+rVV10": -0.69, "rev-vdW-DF2": -0.73, "optB88-vdW": -0.81, "spread": "0.12 eV (17%)"}, "vibrations": "calculated and estimated", "log10_rate_of_crossing_its_top_per_molecule_per_second": {"r²SCAN+rVV10": [-1.4, 1.9, 4.1], "rev-vdW-DF2": [0.5, 3.4, 5.3], "optB88-vdW": [1.0, 3.8, 5.6], "spread": [2.4, 1.9, 1.5]}, "notes_on_the_results": {"doubts": ["In C₄H₉S* → C₄H₉* + S* nothing was followed to the gas. Its products lie where the path ended, which may be far above their lowest places. So the molecule may decompose nearly as fast as it crosses that top.", "The layer is crowded, in that its weakest molecule gains 0.6 eV less than a lone one in r²SCAN+rVV10. Any one molecule's loss can relieve that, so a fast loss may only thin the layer."]}}}, "SiO₂": {"form": "a layer of C₄H₉S from BuSH, held by S–Si bonds, in place of some of the face's OH (BuSH + OH* → C₄H₉S* + H₂O)", "molecules_in_the_cell": 5, "molecules_per_nm2": 3.4, "height_Å": 3.5, "bonds_to_the_face": {"S–Si": {"for_each_molecule": 1.0, "mean_Å": 2.11}}, "share_of_the_face_hidden_from_above": 0.94, "widest_opening_from_above_Å": 1.6, "widest_opening_with_one_missing_Å": 2.4, "face's_protons_left_in_the_cell": {"O–H": 1}, "energy_of_adding_the_first_eV": {"r²SCAN+rVV10": 0.24, "rev-vdW-DF2": 0.19, "optB88-vdW": 0.06, "HSE06-D3(BJ)": 0.06, "ωB97M-V": 0.2, "spread": "0.18 eV (75%)"}, "notes_on_the_results": {"doubts": ["By r²SCAN+rVV10 this form wouldn't be taken up in 100 s at 100 Pa and then stay for a second, between 100 and 300 °C, so the layer may not form.", "At 200 °C, with the inhibitor at 100 Pa and what it gives off at 0.1 Pa, this layer's free energy is about 1.7 eV a cell above that of the clean face, by r²SCAN+rVV10 and a lone molecule's thermal terms. So it would fill only with more of the inhibitor, or less of that gas."]}}}, "precursor_on_a_full_layer": {"CoSi₂(111)": {"note": "These take the layer as given, though r²SCAN+rVV10 doesn't show it to stay at 400 or 550 °C.", "cell": "1.10 nm², with 141 atoms in the slab and its layer, 3×3 k-points and a cutoff of 510 eV", "doubts": ["Some of these results are doubtful; see the notes after them."], "whole_molecule": {"held_by": "the charge that it has traded with the surface, with no bond or hydrogen bond, going by distances", "shortest_distances_Å": {"its Cl to an inhibitor's H": 2.54}, "height_of_its_Mo_above_the_undisturbed_layer's_highest_heavy_atom_Å": -0.5, "bader_charge_of_the_bound_molecule_e": -0.78, "binding_energy_eV": {"r²SCAN+rVV10": -1.8, "rev-vdW-DF2": -1.49, "optB88-vdW": -1.83, "spread": "0.34 eV (19%)"}, "vibrations": "estimated", "desorption": {"log10_prefactor_per_second_at_400_C": 16.8, "log10_rate_constant_per_second": {"r²SCAN+rVV10": [0.9, 4.5, 6.7], "rev-vdW-DF2": [3.8, 6.7, 8.6], "optB88-vdW": [0.5, 4.2, 6.5], "spread": [3.3, 2.5, 2.1]}}}, "fastest_reaction_by_r²SCAN+rVV10_at_400_C": {"equation": "[C₄H₉S]* + MoCl₅ → Cl* + [C₄H₉S]MoCl₄, where the inhibitor's group is in square brackets", "doubts": ["Some of these results are doubtful; see the notes after them."], "sort": "an attack at the S that anchors the inhibitor, with a ligand going to the face's Si", "lengths_at_its_top_Å": {"Mo–Cl, parting": 3.37, "Mo–S, forming": 2.6}, "barrier_eV": {"r²SCAN+rVV10": 1.76, "rev-vdW-DF2": 1.89, "optB88-vdW": 1.93, "spread": "0.17 eV (10%)"}, "top_eV": {"r²SCAN+rVV10": -0.04, "rev-vdW-DF2": 0.4, "optB88-vdW": 0.1, "spread": "0.44 eV"}, "reaction_energy_with_the_by_product_in_the_gas_eV": {"r²SCAN+rVV10": 0.18, "rev-vdW-DF2": 0.21, "optB88-vdW": 0.29, "spread": "0.11 eV (61%)"}, "vibrations": "estimated", "log10_prefactor_per_second_at_400_C": 11.2, "notes_on_the_results": {"doubts": ["The surface without what leaves was built afresh from the undisturbed layer, which gave a lower form than the search's own. No path to that form was searched.", "Other bonds changed too, or an inhibitor was pushed up, and the energies include that."]}}, "note_on_the_rates": "They take the molecule to wait as the bound ion, whose coverage isn't known. An empty site's rate, which is an upper limit, has a log10 of -2.4 at 400 °C in r²SCAN+rVV10.", "log10_rate_of_the_fastest_reaction_per_site_per_second": {"r²SCAN+rVV10": [-2.3, -2.5, -2.3], "rev-vdW-DF2": [-3.4, -5.4, -4.9], "optB88-vdW": [-3.1, -3.1, -3.1], "spread": [1.1, 2.9, 2.6]}, "notes_on_the_results": {"doubts": ["The bound precursor is partly or wholly an ion, with no bond to the face or the layer. Such ions repel, so this binding holds only for about one to a cell, and doesn't show that they would fill the sites. No hybrid checked that transfer of charge, which semilocal functionals tend to overstate."]}}, "SiO₂": "It wasn't calculated, since this layer isn't shown to stay at any of these temperatures, by any of the methods."}, "precursor_on_a_layer_with_one_molecule_missing": {"CoSi₂(111)": {"note": "These take the layer as given, though r²SCAN+rVV10 doesn't show it to stay at 400 or 550 °C.", "cell": "1.10 nm², with 126 atoms in the slab and its layer, 3×3 k-points and a cutoff of 510 eV", "whole_molecule": {"held_by": "bonding of its Cl to the face's Si", "shortest_distances_Å": {"its Cl to the face's Si": 2.23}, "height_of_its_Mo_above_the_undisturbed_layer's_highest_heavy_atom_Å": -3.8, "bader_charge_of_the_bound_molecule_e": -1.75, "binding_energy_eV": {"r²SCAN+rVV10": -2.59, "rev-vdW-DF2": -1.97, "optB88-vdW": -2.16, "spread": "0.62 eV (24%)"}, "vibrations": "estimated", "desorption": {"log10_prefactor_per_second_at_400_C": 18.9, "log10_rate_constant_per_second": {"r²SCAN+rVV10": [-5.2, 0.2, 3.5], "rev-vdW-DF2": [0.7, 4.7, 7.3], "optB88-vdW": [-1.2, 3.3, 6.1], "spread": [5.9, 4.5, 3.8]}}}, "reactions": "No further reaction was searched, since in the learned potential the precursor reacts freely with the face itself. The products of scission of its Mo–Cl bond didn't keep their bonds as DFT relaxed them."}, "SiO₂": "It wasn't calculated, since this layer isn't shown to stay at any of these temperatures, by any of the methods."}, "comparison": {"about": "These are calculated steps on ideal slabs, and no forecast of whether or where a film grows, even where the methods agree. A rule that we built on such steps called 22 of 50 published cases of selective deposition rightly (44%), where always saying “no selectivity” gets 25. What follows comes from the same states as the rates above. The precursor's uptake is how often an empty site gains it for at least a second. Where the bound molecule stays that long, every collision is assumed to count, less any that a calculated saddle before that state turns back. Otherwise it's the collisions times the chance of its likeliest reaction that leaves its central atom there. It has a range where a product can fall back or carry that atom off, or where the whole molecule, if it ignored its neighbours, would fill most sites but leaves within a second, as the further step that uses that state up takes a second or no time. Where r²SCAN+rVV10 has a by-product leave within that second, its calculated exit is the further step, and gives no range. By our own criterion the inhibitor stays where a lone molecule takes the layer's form within 100 s at 100 Pa, and then can't return to the gas within a second. A form that loses an H to a metal, or an acidic one to a bare metallic nitride's N or a metal's adsorbed O (whose hop to the metal is assumed), stays instead unless it's over 0.2 eV uphill in free energy, with that H adsorbed or gone as H₂ at 0.1 Pa, and always where we lack the H's energy. The layer is then taken to be complete, unless heat removes one of its molecules, or takes one over the top of a scission on a metal (other than a β hydrogen's), within a second, which may only thin it, and the precursor then has no rate. Nor has it where a form that wouldn't last crosses such a top, or loses one of two fragments other than H, sooner than it returns to the gas. Otherwise, where no form stays the surface is taken to be clean, though a few molecules may still break there, and where only another form does, whose layer wasn't calculated, the precursor has no rate. A layer is full by our own cut-off on what a further molecule gains, and a missing molecule's site is as it was before the inhibitor came. Further bonds, cross-links and reactions of a molecule's leftover ligands are left out, and only a few sorts of loss were searched. A form that has given off a by-product is assumed not to return, though on a hydroxylated oxide it might, by taking a neighbouring OH's proton.", "the_inhibitor's_fate": {"CoSi₂(111)": {"r²SCAN+rVV10": ["stays", "thins or decomposes", "thins or decomposes"], "rev-vdW-DF2": ["thins or decomposes", "thins or decomposes", "thins or decomposes"], "optB88-vdW": ["thins or decomposes", "thins or decomposes", "thins or decomposes"]}, "SiO₂": {"r²SCAN+rVV10": ["reacts too slowly to stay", "reacts too slowly to stay", "reacts too slowly to stay"], "rev-vdW-DF2": ["reacts too slowly to stay", "reacts too slowly to stay", "reacts too slowly to stay"], "optB88-vdW": ["reacts too slowly to stay", "reacts too slowly to stay", "reacts too slowly to stay"], "HSE06-D3(BJ)": ["reacts too slowly to stay", "reacts too slowly to stay", "reacts too slowly to stay"], "ωB97M-V": ["reacts too slowly to stay", "reacts too slowly to stay", "reacts too slowly to stay"]}}, "log10_of_the_precursor's_uptake_on_CoSi₂(111)_over_that_on_SiO₂": {"without the inhibitor": {"r²SCAN+rVV10": [1.0, 1.8, 2.2], "rev-vdW-DF2": [2.0, 2.4, "-0.1 to 2.8"], "optB88-vdW": [0.0, 0.0, "-2.4 to 1.0"], "spread": [2.0, 2.4, 4.6]}}, "at_400_C": {"the inhibitor": "By r²SCAN+rVV10, on CoSi₂(111) the inhibitor thins or decomposes, and on SiO₂ it reacts too slowly to stay. On CoSi₂(111) the layer's form lasts only if the H that it loses is carried off. On CoSi₂(111) heat breaks up a better-held molecule of the layer in very roughly 10^-2 s (C₄H₉S* → C₄H₉* + S*, -0.7 eV), though its fragments may rejoin. What that leaves can differ from the calculated gap.", "without the inhibitor": "By r²SCAN+rVV10, on CoSi₂(111) the precursor binds by 3.4 eV and stays, and is assumed to be taken up at every collision, which is an upper limit, as any barrier on its way in is left out. On SiO₂ the precursor is taken up by reacting (O–H* + MoCl₅ → O–MoCl₄* + HCl), at about 10^2 s⁻¹. On SiO₂ that reaction may have an easier way than the one that is given, so the rate may be too low. Its calculated uptake is at least tenfold faster on CoSi₂(111) by r²SCAN+rVV10 and rev-vdW-DF2, but within tenfold on the two by optB88-vdW. It's over 1 s⁻¹ on both by all 3 methods."}}, "run_times": {"about": "Measured hours of all the calculations that this pair draws on, most of which other records share. A card is a GPU.", "programs": ["dft", "dft", "PET-MAD-S 1.6.0", "simple-dftd3 1.7"], "r²SCAN+rVV10": {"core_hours": 1352.68}, "rev-vdW-DF2": {"core_hours": 101.92}, "optB88-vdW": {"core_hours": 99.79}, "HSE06-D3(BJ)": {"core_hours": 1.54, "card_hours": 0.15}, "ωB97M-V": {"core_hours": 0.53, "card_hours": 0.15}, "searches, and other runs": {"core_hours": 410.74, "card_hours": 0.2}}}